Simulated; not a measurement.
{"fragment": "CH3", "formula": "CH3", "covered_by": "O*, 6 in the cell, or 5.9 a nm²", "face": "Ru(0001)", "about": "Part of a network of reactions for the thermal atomic layer deposition of Ru on itself. The slab was cut from the crystal at rev-vdW-DF2's lattice (a = 2.711, c = 4.276 Å), and is 6.4 Å thick, with its lowest 50% of atoms held. In rev-vdW-DF2's tests of this slab with Cl, CO and an adatom, a finer k-mesh than the energies' moved an energy of adsorption by up to 0.01 eV (0.5%), a wider cell (where the site was the same) by 0.01 eV (0.6%), and more held layers by 0.07 eV (3.3%), where the percentages are of those energies' mean size.", "method": "Plane-wave PAW DFT in our DFT code. rev-vdW-DF2 made the structures and vibrations, from starts that learned potentials proposed, and r²SCAN+rVV10, optB88-vdW and RPBE are single points on those structures. optB88-vdW is close kin to rev-vdW-DF2, so their agreement shows little. RPBE has no dispersion, so it binds large fragments too weakly, to the slab and to each other. A star marks what is adsorbed. Energies are electronic, with no zero-point energy unless they say so. PET-MAD ran with D3 dispersion. The slab is Ru64, with its lowest 32 atoms held, in a cell of 1.02 nm² by 22.5 Å, with a dipole correction. Its k-mesh is 2×2 shifted for structures and 3×3 shifted for energies, which are extrapolated from a Gaussian smearing of 0.2 eV. Each energy had a search for lower electronic states. rev-vdW-DF2's also tested for a magnet, and the other methods have spin only where it found one. In a bond or a structure the slab's atoms are marked (s) and the layer's (l), and z is from the slab's highest atom under the layer alone. Atoms count as bonded within 1.22 times the sum of their covalent radii plus 0.1 Å, and hollows of different stacking aren't told apart. Wavenumbers are with the slab held still, so by the reduced mass the stretch of a bond to one of its atoms is too low, by up to about half where that atom is much the lighter. The layer is held still too, so the stretch of a heavy atom's bond to one of its light atoms can be several times too low. The layer's copies are spectators, and whatever the equation names is added to them. Every structure has that same count, which stay whole on the slab but are arranged anew, and its energy is taken against the layer alone, as its own search arranged it, which needn't be the lowest way. What is added can squeeze the spectators into the rest of a small cell, which can cost more than on a wide face at this coverage. Only a metal atom that is added, bare or in a complex, may bond to spectators, and not if one of its ligands is their like. Any other bond to one counts as another species, and so as another step. Whether such a layer would form, or last at a process's temperature, isn't tested here.", "the_layer_alone_in_rev-vdW-DF2": {"copies_by_their_bonds": {"O to 3 Ru": 6}}, "known_errors": ["Against 9 binding energies of H, O and small molecules on Ru, Rh and Ir, derived from measurements, the mean absolute error was 0.33 eV (29% of the mean size) in rev-vdW-DF2, 0.49 (43%) in r²SCAN+rVV10, 0.33 (29%) in optB88-vdW and 0.29 (25%) in RPBE. In rev-vdW-DF2, all of them were too strong. RPBE's error is mostly that of NH₃ and two alkanes, which it binds too weakly or not at all. In rev-vdW-DF2, 7 differences between them of over 0.2 eV (0.61 on average) were 25% off, and 100% had the right sign. So rev-vdW-DF2 missed our pass mark (0.2 eV and 25%, with differences under 50% off and 85% right in sign). Trends between faces are barely tested. No measured case had a halogen, a precursor or a large ligand, or was on Mo or a compound.", "That check is of clean faces. Among spectators only two values were checked, water's binding among O on Ru and CO's barrier to burning among O on Rh (with 0.44 of a layer, against the measured 0.5), and the mean absolute error was 0.18 eV (20% of the mean size) in rev-vdW-DF2, 0.33 (37%) in r²SCAN+rVV10, 0.18 (21%) in optB88-vdW and 0.27 (30%) in RPBE. These are too few for a pass.", "A lower arrangement may exist. A fragment that is no step's reactant has seldom had such a start.", "Of 161 random states and tops on covered faces, a search twice as long from another seed found one lower by over 0.1 eV for 29 (18%), by 1.12 eV at most, and only a higher one for 25. It found one for 1 of the 2 that had none.", "In 14 random cases with no spin in the narrower cells, VASP's r²SCAN+rVV10 gave the saddles' heights over their two ends within 0.008 eV of this program's on average (1.0% of their mean size), and 0.04 eV at worst."], "search": "The learned potential PET-MAD relaxed 72 starts, and then 32 changes to the lowest. Some were set aside, as it bonded to a spectator (5 starts). Another learned potential relaxed the lowest again. DFT relaxed 5 of the proposed structures.", "reaction": "CH3(g) → CH3*", "its_energy_eV": {"covered": {"rev-vdW-DF2": -2.15, "r²SCAN+rVV10": -2.06, "optB88-vdW": -2.0, "RPBE": -1.44, "range": "0.71 eV, 37% of their mean size (0.15 eV without RPBE)", "signs": "agree"}, "clean": {"rev-vdW-DF2": -2.48, "r²SCAN+rVV10": -2.46, "optB88-vdW": -2.33, "RPBE": -1.78}}, "rise_from_the_clean_face_eV": {"rev-vdW-DF2": 0.33, "r²SCAN+rVV10": 0.41, "optB88-vdW": 0.33, "RPBE": 0.35, "range": "0.08 eV, 23% of their mean size (0.08 eV without RPBE)", "signs": "agree"}, "in_rev-vdW-DF2": {"bonded": "C to 3 Ru", "bonded_on_the_clean_face": "C to 3 Ru", "bonds_to_the_slab_Å": {"C1–Ru(s)": [2.22, 2.33, 2.35]}, "own_bonds_Å": {"C1–H2": 1.14, "C1–H3": 1.1, "C1–H4": 1.14}, "bader_charge_e": -0.22, "bader_charges_e": {"C1": -0.36, "H2": 0.02, "H3": 0.1, "H4": 0.02}, "work_function_eV": {"the_layer_alone": 5.8, "with_it": 5.43}, "wavenumbers_cm-1": "194 223 361 447 554 659 1227 1252 1373 2570 2609 2973", "to_the_nearest_spectators_Å": ["H3–O(l) 2.57", "H2–O(l) 3.43", "H2–O(l) 3.46"], "structure_Å": "C1 0.00 0.00 1.64; H2 0.90 0.63 1.91; H3 -0.01 -0.81 2.39; H4 -0.90 0.65 1.91; Ru(s) 1.32 0.77 -0.13; Ru(s) -1.31 0.78 -0.12; Ru(s) 0.01 -1.47 -0.02; O(l) -0.08 -3.08 1.18; O(l) 1.46 3.93 1.13; O(l) 4.00 -0.72 1.16"}, "run_times": ["a search for a fragment's layers with the learned potential PET-MAD (82 atoms): 707 s on 16 vCPUs (AMD EPYC).", "anneals by molecular dynamics, and relaxations with a learned potential, and not DFT (70 atoms): 83 s on one shared H100.", "relaxations with a learned potential, and not DFT, 2 runs (70 to 74 atoms): 1 s each on one shared H100.", "rev-vdW-DF2 relaxation of a slab in our DFT code, 9 runs (70 to 74 atoms): 28 to 95 s each on 16 vCPUs (AMD EPYC).", "rev-vdW-DF2 single point on a slab in our DFT code, with a search for lower electronic states, 4 runs (70 to 74 atoms): 16 to 593 s each on 16 vCPUs (AMD EPYC, Intel Xeon).", "a search for a fragment's poses with the learned potential PET-MAD (68 atoms): 67 s on 16 vCPUs (AMD EPYC).", "a search for a fragment's poses among spectators with the learned potential PET-MAD (74 atoms): 140 s on 16 vCPUs (AMD EPYC).", "r²SCAN+rVV10 single point on a slab in our DFT code, with a search for lower electronic states, 2 runs (70 to 74 atoms): 106 to 304 s each on 16 vCPUs (AMD EPYC, Intel Xeon).", "optB88-vdW single point on a slab in our DFT code, with a search for lower electronic states, 2 runs (70 to 74 atoms): 38 to 66 s each on 16 vCPUs (AMD EPYC, Intel Xeon).", "RPBE single point on a slab in our DFT code, with a search for lower electronic states, 2 runs (70 to 74 atoms): 28 to 49 s each on 16 vCPUs (AMD EPYC).", "rev-vdW-DF2 force constants of an adsorbate by finite differences in our DFT code (74 atoms): 448 s on 16 vCPUs (AMD EPYC)."]}